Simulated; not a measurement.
{"material": "amorphous SiO₂/largely crystalline HfO₂ with an oxide layer of 50% In and 50% Zr", "family": "dipole layers between amorphous silica and largely crystalline hafnia", "design": {"dopant": "Zr", "codopant": "In", "share": 50}, "added_cations_1e14_per_cm2": {"In": 3.63, "Zr": 3.63}, "method": "Learned potentials made this structure. NEP89 quenched the two films, and PET-MAD relaxed them, and then, with every mass set to 25 u, melted the middle of the stack at 5000 K, held it at 3200 K for 4.5 ps, cooled it to 1400 K in 9 ps and then to 100 K, and relaxed it. r²SCAN at 500 eV (PAW, Γ point, dipole correction) then relaxed it for up to 12 steps, towards 0.12 eV/Å. Atoms tagged 0 stayed where the potentials put them, and those tagged 2 moved as one body. The undoped stacks' and crystalline oxides' values were calculated beforehand in the DFT code, with the same PAW files. A threshold shift is the vacuum step of a blank, which is the same stack with a layer of HfO₂, less this stack's.", "check_against_measurements": "This method missed its check: for six elements, differences between mean shifts were 0.32 V off, where 0.25 was allowed and predicting no change gives 0.44. That supports a large change's direction, and not its size. The other quantities are unchecked. No measured shift was compared for In. No measured shift was compared for Zr.", "limits": "There is no silicon channel, gate metal or fixed charge, and the layer was put at the interface by hand. The potentials have no explicit long-range electrostatics. PET-MAD's energies favour large dipoles more than r²SCAN's do, so it probably exaggerates differences between layers. The slab's free faces can set its gap. The melt's height is fixed by an assumed volume for each oxide, which the added thickness mostly repeats.", "note": "This is one small glass. Its step scatters from glass to glass by 0.6 to 1.2 V, depending on the layer, so only the mean of many is a prediction. A state's shares are as the DFT code divides it among the atoms, and another division would give other shares.", "zero_of_the_shifts": "The blank only adds HfO₂ to HfO₂, which should shift nothing, yet its vacuum step lies 0.26 ± 0.05 V from that of the stack with no layer, for an unknown cause. So the zero of these shifts is unsure by about that much, and those from the blank were mostly more negative than the measured ones. This layer's mean shift is negative from the blank and positive from the stack with no layer, so the calculation doesn't show which way it moves a threshold.", "threshold_shift_of_all_cells_V": {"mean": -0.121, "standard_error": 0.066, "cells": 128, "mean_from_the_stack_with_no_layer": 0.144}, "r2SCAN": {"vacuum_step_hafnia_less_silica_eV": -0.538, "slab_gap_eV": 3.209, "highest_filled_state_shares": {"O": 0.96, "Si": 0.0, "Hf": 0.02, "Zr": 0.01, "In": 0.01}, "lowest_empty_state_shares": {"O": 0.56, "Si": 0.07, "Hf": 0.01, "Zr": 0.02, "In": 0.35}, "threshold_shift_V": -1.079, "largest_force_left_eV_per_angstrom": 0.085, "dopants": {"In": {"effective_coordination_number": 4.67, "oxygen_bond_angstrom": 2.137, "share_of_its_oxygens_on_Si": 0.33, "share_of_its_oxygens_on_Hf": 0.71}, "Zr": {"effective_coordination_number": 5.24, "oxygen_bond_angstrom": 2.101, "share_of_its_oxygens_on_Si": 0.24, "share_of_its_oxygens_on_Hf": 0.81}}, "Si_O_Si_bridges": 42, "oxygens_on_one_Si": 12, "O_O_bonds": 0}, "structure_from_the_learned_potentials": {"cell_angstrom": [10.5, 10.5, 29.0], "elements": "O O O O Si O Si O O O O O Si O O Si Si Si O Si Si O O O Si O Si O O Si O O O Si O O O O O Si Si O O Si O O O O O Si Si O O O O O O Si Si O Si O O O Si Si O O Si O O Si O O Hf Hf O O O O O O O O O Hf Hf O Hf O Hf Hf Hf Hf O O Hf O Hf O O O O O O O O Hf Hf O Hf Hf Hf O O O Hf O O O O O O Hf O Hf O O O O O O Hf Hf O O O Hf O O O O Hf Hf O O Zr O O In In O O Zr O O Zr In Zr In O O O O O O", "tags": "1011000011011110101110010000111011011111000100010111010000001110010100101121121211222112121112222122121112122222112222212112111112122121111222121111111111111111111111", "positions_angstrom": [[4.742, 8.046, 10.27], [8.443, 6.073, 7.748], [10.28, 7.391, 15.064], [5.613, 10.032, 11.842], [9.724, 2.888, 8.229], [2.887, 0.908, 7.934], [4.263, 3.494, 6.902], [10.034, 6.24, 5.738], [0.757, 9.013, 10.096], [1.367, 2.439, 12.756], [4.219, 4.968, 6.235], [2.961, 6.253, 10.521], [3.286, 1.865, 9.196], [8.732, 6.209, 10.499], [1.357, 4.687, 11.602], [7.697, 0.242, 5.759], [2.145, 3.244, 11.591], [8.454, 5.959, 6.115], [6.632, 1.882, 10.597], [4.602, 7.544, 14.539], [8.736, 6.987, 14.788], [3.634, 6.554, 8.097], [2.22, 6.694, 5.932], [8.909, 2.194, 11.835], [1.938, 1.7, 6.847], [7.77, 4.581, 5.525], [6.352, 8.117, 6.019], [4.83, 7.526, 5.874], [1.285, 7.419, 12.158], [5.786, 0.456, 10.53], [7.733, 3.97, 9.87], [3.028, 2.708, 6.146], [8.899, 8.821, 8.927], [8.693, 5.275, 9.203], [8.655, 2.882, 7.042], [9.143, 1.839, 9.32], [6.841, 7.562, 11.749], [5.207, 8.79, 15.433], [2.116, 2.375, 10.195], [8.198, 2.453, 10.468], [7.491, 9.409, 8.402], [9.236, 10.458, 5.316], [0.541, 7.594, 7.833], [0.396, 8.712, 11.686], [6.641, 9.567, 5.287], [3.904, 3.24, 8.494], [10.012, 4.357, 8.864], [6.636, 10.001, 9.597], [6.643, 8.289, 7.602], [4.226, 6.617, 9.618], [8.369, 7.041, 11.887], [4.55, 8.006, 12.982], [7.672, 0.173, 7.393], [9.742, 3.838, 18.216], [0.144, 10.117, 7.6], [0.609, 8.67, 5.432], [5.844, 3.1, 6.731], [0.024, 8.908, 8.681], [0.727, 7.261, 6.232], [7.322, 1.73, 5.207], [2.182, 6.08, 11.911], [3.763, 3.468, 11.875], [5.432, 5.555, 9.752], [1.306, 0.767, 5.675], [0.179, 10.134, 5.97], [5.457, 8.386, 11.7], [0.671, 2.4, 7.648], [5.447, 6.152, 14.682], [3.73, 6.478, 6.499], [7.495, 7.1, 5.473], [4.374, 1.017, 10.024], [7.357, 3.101, 6.113], [0.639, 1.315, 14.966], [1.206, 5.02, 15.916], [7.413, 7.24, 23.365], [0.626, 3.716, 19.691], [2.183, 5.02, 19.578], [8.561, 1.99, 23.793], [2.568, 7.118, 17.995], [8.887, 3.741, 21.98], [10.199, 1.935, 20.208], [8.238, 2.305, 16.389], [3.31, 5.486, 23.79], [0.913, 3.737, 21.787], [0.874, 8.989, 23.746], [1.246, 0.457, 19.774], [4.695, 2.255, 16.372], [8.562, 8.988, 23.793], [7.96, 2.595, 18.221], [6.161, 3.742, 21.78], [10.101, 1.24, 13.201], [1.369, 0.42, 16.513], [1.276, 7.385, 19.534], [7.413, 3.74, 23.366], [3.316, 8.993, 23.789], [6.12, 8.991, 23.734], [4.752, 8.992, 22.26], [8.235, 6.1, 16.136], [10.004, 8.99, 22.271], [3.316, 1.99, 23.789], [7.792, 8.272, 14.529], [3.632, 3.74, 21.972], [5.99, 3.737, 15.418], [5.283, 8.956, 20.047], [2.249, 9.228, 19.479], [3.637, 7.241, 21.98], [9.518, 3.14, 14.155], [4.752, 1.992, 22.259], [7.416, 0.239, 23.366], [0.872, 1.992, 23.748], [10.004, 1.991, 22.272], [2.166, 3.739, 23.37], [5.736, 0.482, 19.387], [2.141, 2.313, 19.427], [8.885, 7.243, 21.975], [6.116, 5.491, 23.737], [2.166, 7.24, 23.37], [6.163, 7.239, 21.778], [0.915, 7.243, 21.786], [0.04, 7.166, 17.884], [3.636, 0.243, 21.973], [4.909, 5.498, 20.126], [7.74, 0.752, 19.27], [2.17, 0.24, 23.371], [10.27, 8.988, 20.108], [6.02, 7.153, 19.641], [7.918, 7.35, 19.064], [6.272, 3.701, 12.825], [4.7, 2.012, 20.165], [0.868, 5.494, 23.738], [7.831, 9.679, 17.003], [8.558, 5.493, 23.789], [4.75, 5.49, 22.262], [8.999, 5.801, 18.223], [6.12, 1.993, 23.733], [5.349, 7.105, 17.729], [7.282, 4.626, 18.285], [1.362, 6.921, 16.195], [6.009, 2.07, 17.954], [8.889, 0.24, 21.98], [0.914, 0.239, 21.79], [6.164, 0.239, 21.78], [7.041, 9.923, 15.314], [10.0, 5.493, 22.265], [8.321, 0.668, 14.098], [0.142, 0.309, 18.074], [4.578, 4.379, 13.804], [8.61, 6.224, 13.282], [3.268, 7.256, 15.406], [8.883, 9.488, 18.684], [5.619, 3.919, 10.868], [4.35, 4.063, 17.522], [2.9, 1.488, 16.858], [3.841, 3.855, 19.392], [10.136, 5.627, 20.058], [5.925, 1.178, 15.146], [7.621, 2.633, 14.514], [1.168, 3.414, 14.732], [3.885, 8.554, 17.246], [6.069, 5.421, 16.672], [4.761, 10.24, 17.796], [3.422, 3.187, 14.842], [2.035, 9.127, 16.364], [9.336, 8.317, 11.815], [0.518, 10.09, 12.497], [3.136, 5.721, 13.165]]}, "structure_after_r2SCAN": {"cell_angstrom": [10.5, 10.5, 29.0], "elements": "O O O O Si O Si O O O O O Si O O Si Si Si O Si Si O O O Si O Si O O Si O O O Si O O O O O Si Si O O Si O O O O O Si Si O O O O O O Si Si O Si O O O Si Si O O Si O O Si O O Hf Hf O O O O O O O O O Hf Hf O Hf O Hf Hf Hf Hf O O Hf O Hf O O O O O O O O Hf Hf O Hf Hf Hf O O O Hf O O O O O O Hf O Hf O O O O O O Hf Hf O O O Hf O O O O Hf Hf O O Zr O O In In O O Zr O O Zr In Zr In O O O O O O", "tags": "1011000011011110101110010000111011011111000100010111010000001110010100101121121211222112121112222122121112122222112222212112111112122121111222121111111111111111111111", "positions_angstrom": [[4.77, 8.169, 10.15], [8.443, 6.073, 7.748], [10.151, 7.752, 14.934], [5.635, 10.074, 11.837], [9.724, 2.888, 8.229], [2.887, 0.908, 7.934], [4.263, 3.494, 6.902], [10.034, 6.24, 5.738], [0.747, 9.092, 10.086], [1.304, 2.664, 12.684], [4.219, 4.968, 6.235], [2.998, 6.467, 10.58], [3.281, 1.87, 9.197], [8.746, 6.231, 10.478], [1.319, 4.818, 11.346], [7.697, 0.242, 5.759], [2.103, 3.384, 11.489], [8.454, 5.959, 6.115], [6.628, 1.932, 10.61], [4.493, 7.731, 14.441], [8.629, 7.258, 14.664], [3.634, 6.554, 8.097], [2.22, 6.694, 5.932], [8.926, 2.434, 11.766], [1.938, 1.7, 6.847], [7.77, 4.581, 5.525], [6.352, 8.117, 6.019], [4.83, 7.526, 5.874], [1.174, 7.516, 12.135], [5.804, 0.5, 10.526], [7.686, 4.017, 9.777], [3.028, 2.708, 6.146], [8.896, 8.8, 8.897], [8.7, 5.29, 9.192], [8.655, 2.882, 7.042], [9.11, 1.844, 9.301], [6.799, 7.58, 11.638], [5.092, 9.037, 15.244], [2.104, 2.395, 10.169], [8.17, 2.529, 10.414], [7.491, 9.409, 8.402], [9.236, 10.458, 5.316], [0.541, 7.594, 7.833], [0.322, 8.837, 11.67], [6.641, 9.567, 5.287], [3.904, 3.24, 8.494], [10.012, 4.357, 8.864], [6.678, 10.051, 9.603], [6.643, 8.289, 7.602], [4.229, 6.709, 9.605], [8.341, 7.125, 11.814], [4.471, 8.022, 12.839], [7.672, 0.173, 7.393], [9.626, 4.288, 17.977], [0.144, 10.117, 7.6], [0.609, 8.67, 5.432], [5.844, 3.1, 6.731], [0.024, 8.908, 8.681], [0.727, 7.261, 6.232], [7.322, 1.73, 5.207], [2.082, 6.188, 11.862], [3.714, 3.609, 11.802], [5.418, 5.635, 9.756], [1.306, 0.767, 5.675], [0.179, 10.134, 5.97], [5.441, 8.438, 11.617], [0.671, 2.4, 7.648], [5.274, 6.316, 14.658], [3.73, 6.478, 6.499], [7.495, 7.1, 5.473], [4.383, 1.035, 10.018], [7.357, 3.101, 6.113], [0.563, 1.615, 14.873], [1.092, 5.372, 15.795], [7.161, 7.694, 23.182], [0.413, 4.193, 19.519], [1.963, 5.484, 19.404], [8.308, 2.444, 23.61], [2.428, 7.58, 17.865], [8.635, 4.195, 21.797], [9.848, 2.427, 19.964], [8.18, 2.576, 16.354], [3.058, 5.94, 23.608], [0.661, 4.191, 21.604], [0.622, 9.443, 23.563], [0.997, 0.906, 19.606], [4.599, 2.371, 16.366], [8.31, 9.442, 23.61], [7.953, 2.91, 18.183], [5.909, 4.196, 21.598], [10.055, 1.455, 13.134], [1.223, 0.731, 16.43], [1.09, 7.839, 19.378], [7.161, 4.194, 23.184], [3.064, 9.448, 23.607], [5.868, 9.445, 23.552], [4.5, 9.446, 22.077], [8.121, 6.428, 16.017], [9.752, 9.444, 22.088], [3.063, 2.444, 23.606], [7.64, 8.476, 14.272], [3.38, 4.194, 21.789], [5.87, 3.925, 15.393], [5.027, 9.366, 19.793], [2.025, 9.715, 19.308], [3.384, 7.695, 21.797], [9.441, 3.396, 14.074], [4.5, 2.446, 22.077], [7.164, 0.693, 23.184], [0.619, 2.446, 23.565], [9.752, 2.445, 22.089], [1.914, 4.193, 23.187], [5.562, 0.89, 19.237], [1.895, 2.755, 19.372], [8.633, 7.697, 21.792], [5.863, 5.945, 23.554], [1.914, 7.694, 23.188], [5.91, 7.693, 21.596], [0.662, 7.697, 21.603], [-0.121, 7.579, 17.739], [3.383, 0.697, 21.79], [4.682, 5.932, 19.947], [7.563, 0.99, 19.117], [1.918, 0.694, 23.189], [10.064, 9.4, 19.949], [5.816, 7.562, 19.476], [7.71, 7.749, 18.903], [6.199, 3.843, 12.818], [4.48, 2.423, 19.981], [0.616, 5.948, 23.556], [7.789, 9.903, 16.72], [8.306, 5.947, 23.607], [4.497, 5.944, 22.079], [8.805, 6.196, 18.034], [5.868, 2.447, 23.551], [5.178, 7.448, 17.557], [7.159, 4.955, 18.209], [1.233, 7.274, 16.07], [5.97, 2.459, 17.885], [8.636, 0.694, 21.798], [0.662, 0.693, 21.608], [5.911, 0.693, 21.597], [6.944, 10.155, 15.077], [9.748, 5.947, 22.083], [8.245, 0.926, 13.981], [-0.09, 0.693, 17.915], [4.466, 4.502, 13.785], [8.588, 6.368, 13.23], [3.122, 7.549, 15.262], [8.691, 9.784, 18.487], [5.591, 3.995, 10.86], [4.176, 4.326, 17.421], [2.695, 1.811, 16.906], [3.608, 4.259, 19.278], [9.892, 6.046, 19.9], [5.836, 1.413, 15.036], [7.544, 2.88, 14.486], [1.064, 3.736, 14.634], [3.788, 8.938, 17.058], [5.828, 5.606, 16.664], [4.668, 10.739, 17.503], [3.322, 3.315, 14.806], [1.963, 9.482, 16.175], [9.256, 8.438, 11.703], [0.407, 10.234, 12.46], [2.89, 5.736, 13.184]]}, "run_times": ["melt and quench of 2 cells with the learned potential PET-MAD, 64 runs (166 atoms): 2,356 to 4,833 s each on 4 vCPUs (AMD EPYC, Intel Xeon).", "r²SCAN relaxation, 128 runs (166 atoms): 92 to 1,070 s each on 16 vCPUs (AMD EPYC, Intel Xeon).", "HSE06 single point, 4 runs (166 atoms): 469 to 972 s each on 16 vCPUs (AMD EPYC, Intel Xeon)."]}